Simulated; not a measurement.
{"reaction": "WCl6 + NH3 → WCl5(NH2) + HCl", "what": "Exchange of Cl in tungsten hexachloride with NH3, in the gas", "ligands": {"NH2": "amido"}, "about": "Each species is calculated as one uncharged molecule in vacuum, in its lowest form found, whatever its form in a real solid, liquid or vapour. Molecules are chosen to fill series, and some have never been made.", "series": ["Exchange of X in WX6 with NH3, in the gas", "Exchange of Cl in WCl6 with a co-reactant, in the gas"], "method": {"program": "The DFT code, in Gaussian basis sets, with all electrons and scalar relativity (X2C).", "structures": "Shapes, conformers and spins were searched with the learned potential OrbMol-v2. The lowest few of each spin were then relaxed in PBE0-D3(BJ), which also gave the harmonic vibrations. That used x2c-TZVPPall on C and H, and the energies' basis on other atoms.", "energies": "Single points on those structures, each with a search for lower electronic states, in x2c-TZVPPall (quadruple zeta from K on) with added diffuse functions, and with no counterpoise correction. Open shells are unrestricted, and so is a singlet where that lowers it. Each species has the spin that is lowest in ωB97M-V, which is the main method. ωB97M(2) is a double hybrid.", "CCSD(T)": "On restricted Hartree–Fock orbitals, in x2c-TZVPPall, plus MP2's change on going to x2c-QZVPPall with added diffuse functions. Hf to Hg instead have cc-pwCVTZ-PP and cc-pwCVQZ-PP, with core potentials. The valence is correlated, with any shells just under it, and the rest is frozen. It isn't extrapolated to a complete basis.", "thermal_terms": "An ideal gas at 1 bar, of rigid rotors with PBE0-D3(BJ)'s unscaled harmonic vibrations. The entropy of modes under about 100 cm⁻¹ is damped by Grimme's formula. Only one conformer counts, so entropies and free energies of floppy molecules are rough. All the methods share these terms, and the spin–orbit shift.", "charges_and_bond_orders": "Intrinsic charges and spin populations come from the DFT code's own form of intrinsic atomic orbitals, and bond orders are Wiberg–Mayer indices in similar orbitals.", "spin_orbit_coupling": "Its shift is that of self-consistent two-component PBE0, in a triple-zeta basis with spin–orbit core potentials on heavy atoms. A light degenerate radical has its first-order lowering instead, and a free F, Cl or Br atom has its hydride's shift plus that lowering (an atom's from the DFT code's built-in PBE atom)."}, "check_against_measurements": "This reaction counts as unchecked, as the check had too few cases like it. On 30 measured exchange enthalpies (nearly all the mean, per ligand, of replacing all of a centre's halides, methyls or hydrides with HF or water), ωB97M-V is off by a mean of 5 kJ/mol (11%), and passes the marks that were set beforehand.", "check_of_the_search": "Of 139 random reactions that were searched again, with 2.5 times the effort and other random starts, 0 of 263 species and 2 of 32 saddles came out over 4 kJ/mol lower. The largest fall in a barrier was 41 kJ/mol (13%). The reaction enthalpies moved by a mean of 0.1 kJ/mol (0.04%). That leaves out 1 whose repeat hadn't ended.", "products_less_reactants": {"enthalpy_at_298_K_kJ_per_mol": {"ωB97M-V": -5.6, "PBE0-D3(BJ)": 5.6, "r²SCAN-D4": 10.4, "ωB97M(2)": -5.3, "CCSD(T)": -11.1}, "agreement": "The 5 values disagree on its sign. They span 22 kJ/mol, or 385% of ωB97M-V's.", "its_parts_kJ_per_mol": {"ωB97M-V electronic energy": 1.7, "spin–orbit shift": 0.0, "PBE0-D3(BJ) zero-point energy": -6.4, "heating to 298 K": -1.0}, "PBE0-D3(BJ)_entropy_at_298_K_J_per_mol_K": 13, "ωB97M-V_Gibbs_energy_at_1_bar_kJ_per_mol": {"298 K": -10, "500 K": -13, "700 K": -17}, "D3(BJ)_dispersion's_part_of_PBE0's_value_kJ_per_mol": 0.6}, "barrier": {"path": "One step, in the reactant's spin, in which one molecule of the co-reactant binds to the centre, and passes a hydrogen to the leaving ligand's donor atom. No other mechanism was searched, and one may be faster. Any complex of the two reactants isn't calculated here. Where a Lewis acid meets a base such as NH3 or H2O, the barrier from their complex can be higher by 100 kJ/mol or more.", "search": "It's the lowest found in 16 tries with the learned potential OrbMol-v2, refined in PBE0-D3(BJ). It was followed downhill to both sides in PBE0-D3(BJ) too.", "check_against_measurements": "This kind of step is unchecked, as the check had no such case. A check on 9 measured activation energies (of β-hydride elimination from alkyls of B, Al and Ga, and of the decay of SiH4, Si2H6 and GeH4) missed its marks, as only 5 gave a saddle in PBE0. With ωB97M-V added for such saddles, 9 of the same cases give one, and ωB97M-V is off by a mean of 10 kJ/mol (6.3%), and most on Si2H6, whose saddle lies under its products. Its changes between like molecules are 83% off, and too few are clear for a verdict.", "from_the_separate_reactants_to_the_saddle_without_tunnelling": {"enthalpy_at_298_K_kJ_per_mol": {"ωB97M-V": 72.2, "PBE0-D3(BJ)": 68.2, "r²SCAN-D4": 68.8, "ωB97M(2)": 74.6, "CCSD(T)": 74.6}, "agreement": "The 5 values agree on its sign. They span 6 kJ/mol, or 9% of ωB97M-V's.", "its_parts_kJ_per_mol": {"ωB97M-V electronic energy": 75.0, "spin–orbit shift": -0.5, "PBE0-D3(BJ) zero-point energy": 3.7, "heating to 298 K": -5.9}, "PBE0-D3(BJ)_entropy_at_298_K_J_per_mol_K": -137, "ωB97M-V_Gibbs_energy_at_1_bar_kJ_per_mol": {"298 K": 113, "500 K": 142, "700 K": 171}, "D3(BJ)_dispersion's_part_of_PBE0's_value_kJ_per_mol": -12.5}, "saddle_in_PBE0-D3(BJ)": {"imaginary_wavenumber_cm⁻¹": 264, "breaking": [{"bond": "N–H", "length_Å": 1.133, "order": 0.57}, {"bond": "W–Cl", "length_Å": 3.585, "order": 0.17}], "forming": [{"bond": "Cl–H", "length_Å": 1.699, "order": 0.32}, {"bond": "W–N", "length_Å": 2.144, "order": 0.61}], "moving_hydrogen's_intrinsic_charge_e": 0.28, "centre's_intrinsic_charge_e": 1.39, "atoms_Å": "W 0.000 0.000 0.000; Cl -2.019 -0.521 -0.839; Cl 0.967 -1.138 -1.687; Cl 1.865 1.239 0.201; Cl -0.833 0.590 2.116; Cl 0.511 -1.851 1.223; Cl -0.080 1.952 -3.006; N -0.809 1.963 -0.299; H -0.594 2.136 -1.398; H -1.806 2.009 -0.126; H -0.350 2.669 0.264"}}, "rates": {"method": "Transition-state theory for this one path, with no tunnelling or recrossing, for a free precursor molecule in 100 Pa of the co-reactant. It's capped where the step or its reverse would outrun the collisions of hard spheres 5 Å across. Where the two bind by over about 90 kJ/mol, most of the precursor can be held as their complex, and reacts more slowly than this. It's the forward rate alone, in the high-pressure limit, so a small molecule at a reactor's pressure can be far slower, and a surface far faster. The rates aren't checked against measurements, and an error of 10 kJ/mol changes one 8-fold at 300 °C. The methods share their entropies, whose error can be tenfold too, and isn't in the spread.", "200 °C": {"log10_of_the_rate_per_s": {"ωB97M-V": -5.3, "PBE0-D3(BJ)": -4.8, "r²SCAN-D4": -4.9, "ωB97M(2)": -5.5, "CCSD(T)": -5.5}, "spread_across_methods_in_powers_of_ten": 0.7, "in_ωB97M-V": {"set_by": "the saddle", "ΔH_kJ_per_mol": 71, "log10_of_the_prefactor_of_exp(−ΔH/RT)_per_s": 2.6}}, "300 °C": {"log10_of_the_rate_per_s": {"ωB97M-V": -3.8, "PBE0-D3(BJ)": -3.5, "r²SCAN-D4": -3.5, "ωB97M(2)": -4.0, "CCSD(T)": -4.1}, "spread_across_methods_in_powers_of_ten": 0.6, "in_ωB97M-V": {"set_by": "the saddle", "ΔH_kJ_per_mol": 72, "log10_of_the_prefactor_of_exp(−ΔH/RT)_per_s": 2.7}}, "400 °C": {"log10_of_the_rate_per_s": {"ωB97M-V": -2.8, "PBE0-D3(BJ)": -2.5, "r²SCAN-D4": -2.6, "ωB97M(2)": -3.0, "CCSD(T)": -3.0}, "spread_across_methods_in_powers_of_ten": 0.5, "in_ωB97M-V": {"set_by": "the saddle", "ΔH_kJ_per_mol": 72, "log10_of_the_prefactor_of_exp(−ΔH/RT)_per_s": 2.8}}}, "species": [{"species": "WCl6", "name": "tungsten hexachloride", "formula": "Cl6W", "spin": "singlet", "starts_relaxed": {"by the learned potential": 16, "by DFT, until clearly higher": 3}, "in_PBE0-D3(BJ)": {"bonds_to_the_centre": [{"ligand": "Cl", "count": 6, "distances_Å": {"W–Cl": 2.282}, "bond_order": 0.94, "relaxed_force_constant_N_per_m": 225, "ligand's_intrinsic_charge_e": -0.22}], "angles_degrees": {"Cl–W–Cl": [90, 180]}, "centre's_charge_e": {"intrinsic": 1.34, "Bader": 2.61}, "dipole_moment_D": 0.01, "highest_filled_level_eV": -9.13, "orbital_gap_eV": 4.0, "zero_point_energy_kJ_per_mol": 21.4, "entropy_at_298_K_J_per_mol_K": 414, "strongest_harmonic_infrared_bands_[cm⁻¹,km/mol]": [[168, 66], [376, 515]], "atoms_Å": "W 0.000 0.000 0.000; Cl -1.556 -1.599 -0.481; Cl 1.523 -1.087 -1.306; Cl 1.555 1.600 0.483; Cl -1.523 1.087 1.306; Cl 0.686 -1.212 1.808; Cl -0.686 1.213 -1.807"}}, {"species": "NH3", "name": "ammonia", "formula": "H3N", "smiles": "N", "spin": "singlet"}, {"species": "WCl5(NH2)", "name": "amidopentachlorotungsten", "formula": "H2Cl5NW", "spin": "singlet", "starts_relaxed": {"by the learned potential": 24, "by DFT, until clearly higher": 1}, "in_PBE0-D3(BJ)": {"bonds_to_the_centre": [{"ligand": "Cl", "count": 3, "distances_Å": {"W–Cl": 2.311}, "bond_order": 0.89, "relaxed_force_constant_N_per_m": 212, "ligand's_intrinsic_charge_e": -0.29}, {"ligand": "Cl", "count": 2, "distances_Å": {"W–Cl": 2.28}, "bond_order": 0.94, "relaxed_force_constant_N_per_m": 220, "ligand's_intrinsic_charge_e": -0.24}, {"ligand": "NH2", "count": 1, "distances_Å": {"W–N": 1.937}, "bond_order": 1.14, "relaxed_force_constant_N_per_m": 397, "ligand's_intrinsic_charge_e": -0.09}], "angles_degrees": {"Cl–W–Cl": [85, 91, 97, 166, 170], "Cl–W–N": [83, 95, 180]}, "centre's_charge_e": {"intrinsic": 1.42, "Bader": 2.65}, "dipole_moment_D": 3.44, "highest_filled_level_eV": -8.39, "orbital_gap_eV": 3.65, "zero_point_energy_kJ_per_mol": 87.7, "entropy_at_298_K_J_per_mol_K": 433, "strongest_harmonic_infrared_bands_[cm⁻¹,km/mol]": [[362, 155], [379, 135], [687, 160], [1552, 92], [3564, 94]], "atoms_Å": "W 0.000 0.000 0.000; Cl -1.569 -0.029 -1.697; Cl -1.600 -1.122 1.221; Cl -0.639 1.977 0.939; Cl 1.012 -1.972 -0.532; Cl 1.319 1.121 -1.521; N 1.320 0.022 1.418; H 1.400 0.761 2.101; H 2.011 -0.701 1.556"}}, {"species": "HCl", "name": "hydrogen chloride", "formula": "HCl", "smiles": "Cl", "spin": "singlet"}], "run_times": ["search over shapes, conformers and spins, with the learned potential OrbMol-v2, 4 runs (2 to 9 atoms): 9 to 56 s each on 4 vCPUs (AMD EPYC).", "PBE0-D3(BJ) relaxations and vibrations, in the DFT code, 2 runs (7 to 9 atoms): 353 to 436 s each on 8 vCPUs (AMD EPYC).", "single points in four functionals, with PBE0's charges and bond orders, in the DFT code, 3 runs (7 to 11 atoms): 51 to 504 s each on 8 vCPUs (AMD EPYC).", "PBE0-D3(BJ) relaxations and vibrations, in the DFT code, 2 runs (2 to 4 atoms): 4 to 7 s each on 4 vCPUs (AMD EPYC).", "single points in four functionals, with PBE0's charges and bond orders, in the DFT code, 2 runs (2 to 4 atoms): 8 to 15 s each on 4 vCPUs (AMD EPYC).", "PBE0 single points without and with spin–orbit coupling, in the DFT code, 4 runs (2 to 9 atoms): 3 to 25 s each on 4 vCPUs (AMD EPYC).", "CCSD(T) in a triple-zeta basis, and MP2 in a quadruple-zeta one, in the DFT code, 3 runs (7 to 11 atoms): 108 to 552 s each on 16 vCPUs (AMD EPYC).", "CCSD(T) in a triple-zeta basis, and MP2 in a quadruple-zeta one, in the DFT code, 2 runs (2 to 4 atoms): 3 s each on 4 vCPUs (AMD EPYC).", "search for the saddle point, with the learned potential OrbMol-v2 (11 atoms): 164 s on 4 vCPUs (AMD EPYC).", "PBE0-D3(BJ) saddle search and vibrations, in the DFT code (11 atoms): 1,082 s on 8 vCPUs (AMD EPYC).", "PBE0 single points without and with spin–orbit coupling, in the DFT code (11 atoms): 58 s on 8 vCPUs (AMD EPYC)."]}